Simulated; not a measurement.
{"formula": "Y2RuIrGa", "space_group": "Imm2", "property": "plasma frequency and Fermi velocity", "method": {"name": "r²SCAN", "program": "The DFT code and BoltzTraP2 26.3.1", "known_error": "In our tests on 28 metals, its plasma frequencies missed the measured ones by 13% in the median and were mostly too high, most of all in the magnets Fe and FeSn, at 1.7 and 2.6 times the measured."}, "notes": ["BoltzTraP2 interpolated the bands from 331 irreducible k-points. The sums over the Fermi surface are at 300 K, without spin–orbit coupling. The plasma frequency is Drude's, unscreened. All electrons are taken to have one mean free path λ, which isn't calculated. Correlations that make electrons heavier are left out."], "structure": {"cell": {"a": 4.057, "b": 8.454, "c": 5.833}, "sites": [["Y", "4d", 0, 0.2964, 0], ["Ru", "2a", 0, 0, 0.2679], ["Ir", "2a", 0, 0, 0.7301], ["Ga", "2b", 0, 0.5, 0.5065]], "relaxed_in": "r²SCAN", "starting_structure": "a calculated one from the Open Quantum Materials Database"}, "values": {"plasma_frequency_eV": 3.59, "rms_fermi_velocity_1e5_m_per_s": 4.43, "resistivity_times_mean_free_path_1e-16_ohm_m2": 17.8, "lowest_plasma_frequency_eV": 2.91, "highest_plasma_frequency_eV": 4.6, "resistivity_times_mean_free_path_along_best_axis_1e-16_ohm_m2": 11.1, "resistivity_times_mean_free_path_along_worst_axis_1e-16_ohm_m2": 27.5}, "ground_state": {"method": "r²SCAN", "program": "dft", "energy_above_hull_meV_per_atom": 0, "magnetic_order": "none"}, "notes_on_the_results": {"notes": ["The plasma frequency is 4.60 eV along a, 3.01 along c and 2.91 along b, with a root mean square of 3.59. On their own k-mesh, these sums have 0.50 states per eV and atom at the Fermi level.", "The resistivity times λ is 11.1 × 10⁻¹⁶ Ω m² along a, 23.4 along c and 27.5 along b, with a harmonic mean of 17.8."]}, "run_times": {"this_property": ["r²SCAN single point with band energies, 3 runs (5 atoms, 576 k-points): from 21 s (bands at 136 k-points) to 33 s (bands at 331 k-points) on 4 vCPUs (AMD EPYC), summing to 83 s.", "BoltzTraP2, band interpolation and Boltzmann transport, 2 runs (5 atoms, 4 bands): 4 s (136 irreducible k-points) and 4 s (331 irreducible k-points) on 4 vCPUs (Intel Xeon).", "Together these used 6.1 vCPU-minutes."]}}